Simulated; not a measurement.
{"formula": "Gd3Co4Sn13", "space_group": "Pm-3n", "property": "magnetic ground state among collinear orders", "method": {"name": "r²SCAN", "program": "dft", "known_error": "On compounds whose moments are Gd's in our tests, it told rightly whether a magnet has a net moment or is an antiferromagnet in 74 of 88, and gave a net moment to 14 of the 68 antiferromagnets. Its competing phases and elements may have used any of our builds. Put on one zero, their energies agreed within 0.13 meV per atom in nine of ten, but about one magnetic run in fifty ended in another state."}, "notes": ["The moments are spins alone, and a site's is that within a sphere whose radius is about 0.4 of its atom's shortest bond.", "The values with spin–orbit coupling rest on a further run, with no atom moved and the spins started along c. All the others leave it out.", "r²SCAN puts the magnetic metals Cr, Fe and Co too low in energy beside many of their compounds, so one that has been made can seem unstable, most of all where that element is among its competing phases. r²SCAN puts grey tin, the reference for Sn, about 0.1 eV per atom too far below white tin, the metal (against the real difference in Mehl et al., arXiv:2010.07168). So a metal's formation energy can be about 0.1 eV too high for each Sn atom, as our fit to measured intermetallics also finds, with a wide scatter. That changes its energy above the hull only where elemental Sn is a competing phase.", "r²SCAN can choose the wrong magnetic order in a metal."], "caution": "Some of these results are doubtful; see the notes after them.", "values": {"magnetic_order": "antiferromagnetic", "kind_of_order_is_decided_in_this_method": false, "net_moment_μB_per_formula_unit": 0.0, "site_moments_μB": {"Gd": [7.14, -7.14]}, "with_spin_orbit": {"sizes_of_spin_moments_μB": {"Gd": 7.11}}, "without_it_on_the_same_k_points": {"sizes_of_spin_moments_μB": {"Gd": 7.14}}, "list_of_orders": [{"order": "the ground state's order (spins opposed in all of the Gd–Gd pairs at 4.76 Å and half at 5.83 Å)", "energy_meV_per_magnetic_atom": -6.1}, {"order": "spins opposed in 2/3 of the Gd–Gd pairs at 4.76 Å and half at 5.83 Å", "energy_meV_per_magnetic_atom": -4.5}, {"order": "spins opposed in 1/3 of the Gd–Gd pairs at 4.76 Å and 2/3 at 5.83 Å", "energy_meV_per_magnetic_atom": -3.3}, {"order": "spins opposed in 1/3 of the Gd–Gd pairs at 4.76 Å and 1/3 at 5.83 Å", "energy_meV_per_magnetic_atom": -2.5}, {"order": "parallel spins", "energy_meV_per_magnetic_atom": 0}]}, "structure": {"cell": {"a": 9.516}, "sites": [["Gd", "6c", 0.25, 0, 0.5], ["Co", "8e", 0.25, 0.25, 0.25], ["Sn", "2a", 0, 0, 0], ["Sn", "24k", 0, 0.1579, 0.3036]], "relaxed_in": "r²SCAN", "starting_structure": "a calculated one from the Materials Project"}, "measured": ["The measured magnetic order of its Gd atoms is antiferromagnetic, by susceptibility and heat capacity, on a single crystal, at low temperature (Pires et al., Journal of Applied Physics, 2006).", "A real order can be non-collinear, or repeat over a longer distance than any of the few arrangements that are calculated."], "ground_state": {"method": "r²SCAN", "program": "dft", "energy_above_hull_meV_per_atom": 31}, "notes_on_the_results": {"notes": ["By their coarse meshes of k-points, the list's energies can be several meV off.", "The magnetic order is undecided, since the lowest states are too close to rank with confidence. One of them has a net moment of 7.1 μB per formula unit, and the values are for another. Spins are opposed in all of the Gd–Gd pairs at 4.76 Å and in half at 5.83 Å. The spins form alternating (111) layers, 2.7 Å apart.", "This is the lowest state found from eight collinear starts. The list's distances and energies, per Gd, are from rougher runs with fewer k-points, on the structure relaxed from parallel spins. With the two compared states relaxed and with the full k-points, this state lies 5.9 meV per Gd below parallel spins. The list leaves out further states, from −2.5 up."]}}